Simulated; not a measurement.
{"formula": "AgCrTiS4", "space_group": "P2/m", "property": "refractive index and optical absorption", "method": {"name": "r²SCAN by independent particles, moved to HSE06's gap, without excitons, local fields, phonons or spin–orbit coupling", "program": "dft", "known_error": "We have no test on magnets, and in our tests on 54 other crystals with direct gaps over 1.2 eV, it missed the refractive index measured below the gap by 3% on average."}, "notes": ["HSE06 can open a false gap in a magnetic chalcogenide, pnictide or intermetallic compound of V, Cr, Fe, Co or Ni that is really a metal, or make a real gap far too wide: in one of our tests three times the measured one.", "The onsets share the error of HSE06's gap. In our tests on 44 magnetic insulators of 3d metals, HSE06 missed the measured gap, mostly an edge of absorption, by 0.7 eV on average, and was usually too wide.", "The remaining notes are on the crystal's structure and ground state.", "r²SCAN can choose the wrong magnetic order, or give one to a crystal that really has none."], "caution": "Some of these results are doubtful; see the notes after them.", "structure": {"cell": {"a": 5.958, "b": 3.479, "c": 6.441, "beta": 91.89}, "sites": [["Ag", "1a", 0, 0, 0], ["Cr", "1c", 0, 0, 0.5], ["Ti", "1h", 0.5, 0.5, 0.5], ["S", "2m", 0.3272, 0, 0.2854], ["S", "2n", 0.172, 0.5, 0.713]], "relaxed_in": "r²SCAN", "starting_structure": "a calculated one from the Materials Project"}, "values": {"refractive_index_at_long_wavelengths": 3.54, "electronic_permittivity": 12.6, "refractive_index_at_589_nm": 3.34, "refractive_index_at_589_nm_by_polarisation": {"at 36° from a": 3.24, "along b": 3.08, "at 34° from c": 3.7}, "birefringence_at_long_wavelengths": 0.474, "birefringence_at_589_nm": 0.63, "abbe_number": null, "onset_of_direct_absorption_at_1_per_μm_eV": 0.73, "onset_above_band_gap_eV": 0.03, "onset_of_direct_absorption_at_10_per_μm_eV": 1.53, "direct_absorption_at_589_nm_per_μm": 33, "efficiency_of_an_ideal_solar_cell_0.5_μm_thick_by_direct_absorption_percent": 22.6}, "ground_state": {"method": "r²SCAN", "program": "dft", "energy_above_hull_meV_per_atom": 13, "magnetic_order": "antiferromagnetic"}, "notes_on_the_results": {"notes": ["Every transition is moved up by 0.47 eV, which makes the least direct gap 0.70 eV, as in HSE06. That is also its band gap.", "The transition across r²SCAN's least direct gap is weak: its Kane energy 2|p|²/m is 0.44 eV, as a mean over polarisations. The first transition at that point whose mean Kane energy is 1 eV or more lies 0.89 eV higher.", "Some polarisation reaches 1 per μm at 0.70 eV, and at 1.21 eV all of them do, a spread of 0.51 eV. The first polarisation lies at 36° from a and the last at 44° from c, 80° apart.", "Up to 8 eV, the mean ε₂, smoothed by 0.1 eV, has peaks of 11 at 2.0 eV and 11 at 3.5 eV.", "Light of 589 nm lies above the direct gap, so the index there is the real part of a complex one, which we haven't tested and which can change fast with the wavelength. The mean index doesn't rise from 656 nm to 486, where it is 3.78 and 3.05, so it has no Abbe number.", "Sunlight (AM1.5G) offers 60.7 mA/cm² above the band gap of 0.70 eV, of which a film 500 nm thick on a mirror, with no reflection at its front, absorbs 57.9. With only the radiative loss of a perfect absorber with that gap, a film's efficiency would be 22.6%. That is as uncertain as the absorption near the edge.", "The shift exceeds the gap that it corrects, so the strength of the absorption near the edge is uncertain. Where that absorption is strong, the index is uncertain too, even at long wavelengths. In a magnet one shift for all transitions is crude, and those within an ion's own shell, which colour many such crystals, are missing.", "The remaining notes are on the crystal's structure and ground state.", "Another structure of this formula, one from the Materials Project in space group I2_12_12_1, lies 9 meV per atom below the crystal.", "Calculated moments can open a gap as narrow as this crystal's in one that is really a metal, as r²SCAN's do in TaSe₂, though a real gap may also be wider."]}, "run_times": {"this_property": ["HSE06 single point with band energies, 2 runs (14 atoms, 30 k-points, spin-polarised): 52 s (bands at 8 k-points) and 60 s (bands at 5 k-points) on 16 vCPUs (AMD EPYC).", "PBEsol+U single point (14 atoms, 12 k-points, spin-polarised): 12 s on 4 vCPUs (AMD EPYC).", "HSE06 single point (14 atoms, 30 k-points, spin-polarised): 29 s on 16 vCPUs (AMD EPYC).", "r²SCAN single point with independent-particle optics (14 atoms, 160 k-points, 80-point k-mesh for the optics, 142 bands, k·p interpolation between the k-points, spin-polarised): 62 s on 16 vCPUs (AMD EPYC).", "r²SCAN single point with independent-particle optics (14 atoms, 160 k-points, 1 k-point for the optics, 38 empty bands, spin-polarised): 23 s on 16 vCPUs (AMD EPYC).", "Together these used 61 vCPU-minutes."]}}